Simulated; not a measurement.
{"formula": "HfZrTiNi2Pd2As4", "space_group": "Pm", "property": "plasma frequency and Fermi velocity", "method": {"name": "r²SCAN", "program": "The DFT code and BoltzTraP2 26.3.1", "known_error": "In our tests on 28 metals, its plasma frequencies missed the measured ones by 13% in the median and were mostly too high, most of all in the magnets Fe and FeSn, at 1.7 and 2.6 times the measured."}, "notes": ["BoltzTraP2 interpolated the bands from 819 irreducible k-points. The sums over the Fermi surface are at 300 K, without spin–orbit coupling. The plasma frequency is Drude's, unscreened. All electrons are taken to have one mean free path λ, which isn't calculated. Correlations that make electrons heavier are left out."], "caution": "Some of these results are doubtful; see the notes after them.", "structure": {"cell": {"a": 6.578, "b": 3.8, "c": 7.32, "beta": 90.67}, "sites": [["Hf", "1a", 0, 0, 0], ["Zr", "1a", 0.4919, 0, 0.8607], ["Ti", "1b", 0.9324, 0.5, 0.3828], ["Ni", "1a", 0.0799, 0, 0.6328], ["Ni", "1b", 0.8419, 0.5, 0.745], ["Pd", "1a", 0.6014, 0, 0.2555], ["Pd", "1b", 0.3027, 0.5, 0.1277], ["As", "1a", 0.2019, 0, 0.3351], ["As", "1a", 0.7195, 0, 0.5722], ["As", "1b", 0.2091, 0.5, 0.7797], ["As", "1b", 0.7174, 0.5, 0.0556]], "relaxed_in": "r²SCAN", "starting_structure": "a calculated one from the Open Quantum Materials Database"}, "values": {"plasma_frequency_eV": 1.03, "rms_fermi_velocity_1e5_m_per_s": 2.24, "resistivity_times_mean_free_path_1e-16_ohm_m2": 111, "lowest_plasma_frequency_eV": 0.81, "highest_plasma_frequency_eV": 1.13, "resistivity_times_mean_free_path_along_best_axis_1e-16_ohm_m2": 87.9, "resistivity_times_mean_free_path_along_worst_axis_1e-16_ohm_m2": 170}, "ground_state": {"method": "r²SCAN", "program": "dft", "energy_above_hull_meV_per_atom": 25, "magnetic_order": "none"}, "notes_on_the_results": {"notes": ["The plasma frequency is 1.13 eV at 7° from [10−1], 1.11 along b and 0.81 along [101], with a root mean square of 1.03. On their own k-mesh, these sums have 0.13 states per eV and atom at the Fermi level.", "The resistivity times λ is 87.9 × 10⁻¹⁶ Ω m² along b, 102 at 11° from [10−1] and 170 at 4° from [101], with a harmonic mean of 111.", "In this method it has few carriers, whose number rests on a slight overlap of the bands, so these figures are only rough."]}, "run_times": {"this_property": ["r²SCAN single point with band energies, 5 runs (11 atoms, 252 k-points): from 10 s (bands at 120 k-points) to 60 s (bands at 320 k-points) on 16 vCPUs, summing to 3.3 min.", "BoltzTraP2, band interpolation and Boltzmann transport, 3 runs (11 atoms): from 2 s (3 bands, 120 irreducible k-points) to 3 s (4 bands, 819 irreducible k-points) on 4 vCPUs (AMD EPYC), summing to 7 s.", "Together these used 53 vCPU-minutes."]}}